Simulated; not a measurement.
{"formula": "SrPd2P2", "space_group": "P4/mmm", "property": "Bader charges", "method": {"name": "r²SCAN, with Bader's analysis of the density", "program": "our DFT code", "known_error": "In our tests on over 100 crystals, our DFT code's and VASP's mean charges of an element differed by 0.01 e in the median, and by about 0.3 e at most, in perchlorates, where our DFT code's match a calculation with all the electrons."}, "notes": ["A Bader charge is not an oxidation state: in a salt it's usually smaller, and in an alloy it also counts how the atoms share the space.", "Our own script averages the atoms' charges, and gives any maximum of the density on a bond between two like atoms of a non-metal or metalloid to those atoms.", "Electrons between the atoms, as in an electride, count as an atom's unless the density has a maximum there."], "caution": "The crystal's structure or ground state is in some doubt; see the notes after the results.", "structure": {"cell": {"a": 4.202, "c": 5.063}, "sites": [["Sr", "1a", 0, 0, 0], ["Pd", "2e", 0, 0.5, 0.5], ["P", "2h", 0.5, 0.5, 0.227]], "relaxed_in": "r²SCAN", "starting_structure": "a calculated one from the Alexandria database"}, "values": {"mean_charges_e": {"Sr": 1.42, "Pd": -0.2, "P": -0.51}, "mean_basin_volumes_Å3": {"Sr": 16.9, "Pd": 18.3, "P": 18.0}}, "ground_state": {"method": "r²SCAN", "program": "our DFT code", "energy_above_hull_meV_per_atom": 27, "magnetic_order": "none"}, "notes_on_the_results": {"notes": ["The remaining notes are on the crystal's structure and ground state.", "Another structure of this formula, a measured one (COD 1538576) in space group I4/mmm, lies 21 meV per atom below the crystal."]}, "run_times": {"this_property": ["Our DFT code, r²SCAN single point with Bader charges (5 atoms, 972 k-points): 9 s on 4 vCPUs (AMD EPYC)."]}}